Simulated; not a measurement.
{"formula": "Rb3PmHo2Se6", "space_group": "C2/m", "property": "band gap", "method": {"name": "HSE06, without phonons or spin–orbit coupling", "program": "our DFT code", "known_error": "In our tests on six semiconductors with 4f electrons in the core, HSE06's gap was narrower than the measured one, mostly an edge of absorption, by 0.35 eV on average and by up to 0.6."}, "notes": ["HSE06's band edges were sought on its k-mesh, at points where the ground state's bands lie at or near their edges, and where its own levels pointed to a narrower gap. So a place that symmetry doesn't fix is usually taken from those bands, and is only rough.", "Real 4f levels can lie within the gap, and absorb light below it.", "Coordinates of k are in the reciprocal axes of the conventional cell.", "The remaining notes are on the crystal's structure and ground state.", "Pm and Ho are calculated as trivalent, with their 4f electrons held in the core, so those moments and levels are left out. Their PAW files are pslibrary's, regenerated with an added f projector that was set by agreement with VASP."], "values": {"band_gap_eV": 2.69, "gap_type": "indirect", "valence_top_at": "Γ", "conduction_bottom_at": "zone-boundary point k = (0, 1, 0)", "least_direct_gap_eV": 3.19, "least_direct_gap_at": "near k = (0.5, 0.39, −0.47)"}, "structure": {"cell": {"a": 7.299, "b": 12.643, "c": 8.265, "beta": 107.13}, "sites": [["Rb", "2a", 0, 0, 0], ["Rb", "4g", 0, 0.3353, 0], ["Pm", "2d", 0, 0.5, 0.5], ["Ho", "4h", 0, 0.1669, 0.5], ["Se", "4i", 0.2247, 0, 0.6978], ["Se", "8j", 0.2368, 0.3294, 0.6986]], "relaxed_in": "r²SCAN+rVV10", "starting_structure": "a calculated one from the Alexandria database"}, "ground_state": {"method": "r²SCAN+rVV10", "program": "our DFT code", "energy_above_hull_meV_per_atom": 2, "band_gap_eV": 2.21, "magnetic_order_without_4f_moments": "none"}, "run_times": {"this_property": ["Our DFT code, HSE06 single point with band energies (12 atoms, 30 k-points, bands at 5 k-points): 4.4 min on 16 vCPUs (Intel Xeon)."]}}